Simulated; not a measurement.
{"formula": "LaAgGa", "space_group": "Pmma", "property": "electric field gradients and quadrupole couplings", "method": {"name": "r²SCAN", "program": "dft", "known_error": "In our tests on 74 crystals, 83 quadrupole couplings of various elements lay typically 10% from the measured ones, and within 25% four times in five, though small ones can be far off."}, "notes": ["The gradients are for atoms at rest. Vzz is the tensor's principal value of largest size. A coupling is the size of eQVzz/h, for the isotope's tabulated quadrupole moment Q (Stone, IAEA, INDC(NDS)-0833, 2021)."], "caution": "Some of these results are doubtful; see the notes after them.", "structure": {"cell": {"a": 4.339, "b": 4.156, "c": 8.235}, "sites": [["La", "2e", 0.25, 0, 0.2337], ["Ag", "2f", 0.25, 0.5, 0.5997], ["Ga", "2f", 0.25, 0.5, 0.9218]], "relaxed_in": "r²SCAN", "starting_structure": "a calculated one from the Alexandria database"}, "values": {"sites": {"La": {"Vzz_1e21_V_per_m2": -3.04, "asymmetry": 0.16, "isotope": "139La", "quadrupole_coupling_size_MHz": 15.2, "highest_NQR_line_MHz": 3.24}, "Ag": {"Vzz_1e21_V_per_m2": 14.1, "asymmetry": 0.91}, "Ga": {"Vzz_1e21_V_per_m2": 1.71, "asymmetry": 0.56, "Vzz_axis": "along b", "isotope": "69Ga", "quadrupole_coupling_size_MHz": 7.06, "highest_NQR_line_MHz": 3.71}}}, "ground_state": {"method": "r²SCAN", "program": "dft", "energy_above_hull_meV_per_atom": 50, "magnetic_order": "none"}, "notes_on_the_results": {"notes": ["By Löwdin's projections, Ga's p orbital along the axis of Vzz holds 0.81 electrons, and the two across it 0.81 each on average. These counts move charge from anions to cations, so they compare only between sites with like neighbours, and to about 0.03 electron. In our tests an imbalance of under 0.2 electron followed the gradient poorly.", "At La and Ag, a coarser mesh of k-points may change the gradient by up to a quarter, or by 0.04 × 10²¹ V/m² where it is small.", "Where the asymmetry is near 1, Vzz's sign and axis say little.", "The remaining notes are on the crystal's structure and ground state.", "The crystal lies 50 meV per atom above another structure of this formula, one built by analogy with a form of CeAgGa, in space group Imm2."]}, "run_times": {"this_property": ["r²SCAN single point with electric field gradients (6 atoms, 2,548 k-points): 20 s on 16 vCPUs (Intel Xeon).", "r²SCAN single point with electric field gradients (6 atoms, 1,296 k-points): 42 s on 4 vCPUs (Intel Xeon).", "r²SCAN single point (6 atoms, 576 k-points): 32 s on 4 vCPUs (Intel Xeon).", "Together these used 10 vCPU-minutes."]}}